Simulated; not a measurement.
{"formula": "Lu2Co2Al", "space_group": "Immm", "property": "relaxed structure and formation energy", "method": {"name": "r²SCAN", "program": "dft", "known_error": "On magnetic metals in our tests, it missed measured formation enthalpies by 0.08 eV per atom and volumes by 2% on average. Its competing phases and elements may have used any of our builds. Put on one zero, their energies agreed within 0.13 meV per atom in nine of ten, but about one magnetic run in fifty ended in another state."}, "notes": ["A learned potential took the relaxation's first steps, and DFT finished it. No distortion of lower symmetry was looked for, except any that an order of spins or orbitals brings, so the crystal may be unstable against one.", "The hull is built from a list of measured and predicted phases of these elements, in the same method. Most of those were relaxed by a learned potential and then loosely by DFT, which in a few left the potential's cell as it was.", "In our tests the cohesive energies of 22 transition metals missed by 0.4 eV per atom on average, and a compound carries its elements' errors in proportion.", "The states at the Fermi level are averaged over about 0.1 eV.", "The formation energy is relative to hcp Lu (ferromagnetic in r²SCAN, unlike the real metal; the moments lower that metal by about 25 meV per Lu atom), ferromagnetic fcc Co (lower in r²SCAN than its usual form) and fcc Al.", "Our list of phases has no other structure of this formula, so none was compared.", "r²SCAN puts the magnetic metals Cr, Fe and Co too low in energy beside many of their compounds, so one that has been made can seem unstable, most of all where that element is among its competing phases. In our tests, the formation energies of CoSb, Co₂P, Zr₂Co, HfCo₂, FeGe, FeSi and Cr₃Si lay about 0.1 to 0.2 eV per atom above measured ones, but those of Pt's alloys with Cr or Fe (CrPt₃, FePt, FePt₃ and Fe₃Pt) lay about as far below.", "r²SCAN can give a metal moments that are too large, or that the real one lacks, and can choose the wrong order."], "values": {"formation_energy_eV_per_atom": -0.338, "energy_above_hull_meV_per_atom": 0, "cohesive_energy_eV_per_atom": 4.68, "band_gap_eV": 0.0, "states_at_fermi_level_per_eV_per_atom": 0.74, "unenhanced_sommerfeld_coefficient_mJ_per_K2_per_mol_of_atoms": 1.74, "density_g_per_cm3": 9.41, "volume_Å3_per_atom": 17.46, "magnetic_order": "antiferromagnetic", "kind_of_order_is_decided_in_this_method": true, "net_moment_μB_per_formula_unit": 0.0, "dimensions_of_bonding": 3, "is_polar": false, "nearest_neighbours_Å": {"Co–Co": 2.26, "Co–Al": 2.52, "Lu–Co": 2.84}, "neighbours": {"Lu": "6 Co (2 at 2.84 and 4 at 2.87 Å), 4 Al (2 at 3.13 and 2 at 3.15 Å) and 5 Lu (1 at 3.37 and 4 at 3.40 Å)", "Co": "1 Co at 2.26 Å, 2 Al at 2.52 Å and 6 Lu (2 at 2.84 and 4 at 2.87 Å)", "Al": "4 Co at 2.52 Å and 8 Lu (4 at 3.13 and 4 at 3.15 Å) [icosahedron]"}, "lowest_mixture_of_other_formulas": [{"formula": "Lu7Co6Al7", "space_group": "P4/mbm", "share_of_atoms": 0.5, "formation_energy_eV_per_atom": -0.433, "structure_is_by_analogy": true}, {"formula": "LuCo", "space_group": "Pm-3m", "share_of_atoms": 0.45, "formation_energy_eV_per_atom": -0.209, "structure_is_by_analogy": true}, {"formula": "CoAl", "space_group": "Pm-3m", "share_of_atoms": 0.05, "formation_energy_eV_per_atom": -0.537, "structure_is_from": "the Materials Project"}], "energy_above_that_mixture_meV_per_atom": -1}, "structure": {"cell": {"a": 4.05, "b": 5.265, "c": 8.191}, "sites": [["Lu", "4i", 0, 0, 0.2941], ["Co", "4g", 0, 0.285, 0], ["Al", "2b", 0, 0.5, 0.5]], "relaxed_in": "r²SCAN", "before_relaxation": {"source": "a calculated one, made by putting other elements into a structure from the Materials Project or the Crystallography Open Database and relaxing it with the learned potential PET-OMat", "space_group": "Immm", "cell": {"a": 3.953, "b": 5.404, "c": 8.209}, "sites": [["Lu", "4i", 0, 0, 0.2976], ["Co", "4g", 0, 0.2767, 0], ["Al", "2b", 0, 0.5, 0.5]]}}, "notes_on_the_results": {"notes": ["The relaxed crystal is itself among the listed phases, one built by analogy with a form of Dy₂Co₂Al."]}, "run_times": {"relaxation_and_ground_state": ["The learned potential PET-OMat, first guess at the structure, which DFT may not use (5 atoms): 9 s on 4 vCPUs (Intel Xeon).", "r²SCAN single point, 5 runs (spin-polarised): from 9 s (5 atoms, 128 k-points) to 34 s (5 atoms, 1,152 k-points) on 4 vCPUs, summing to 2.1 min.", "r²SCAN single point, 2 runs (10 atoms, 288 k-points, spin-polarised, light settings): 8 to 11 s each on 16 vCPUs.", "r²SCAN relaxation (5 atoms, 576 k-points, spin-polarised, 7 steps): 38 s on 4 vCPUs (AMD EPYC 9R45).", "r²SCAN single point, 4 runs (light settings): from 8 s (5 atoms, 432 k-points) to 28 s (10 atoms, 216 k-points, spin-polarised) on 4 vCPUs (Intel Xeon), summing to 77 s.", "r²SCAN single point, 4 runs (10 atoms, spin-polarised): from 12 s (216 k-points, light settings) to 38 s (576 k-points) on 16 vCPUs (Intel Xeon), summing to 84 s.", "r²SCAN single point (5 atoms, 432 k-points, spin-polarised, light settings): 2.7 min on 4 vCPUs (Intel Xeon).", "r²SCAN relaxation (10 atoms, 245 k-points, spin-polarised, 6 steps): 38 s on 16 vCPUs (Intel Xeon).", "r²SCAN single point with band energies (10 atoms, 576 k-points, bands at 320 k-points, spin-polarised): 78 s on 16 vCPUs (Intel Xeon).", "Together these used 86 vCPU-minutes."]}}